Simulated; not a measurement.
{"formula": "CoPO4", "space_group": "C222_1", "property": "magnetic ordering temperature, exchange couplings and magnons", "method": {"name": "r²SCAN+U (U = 2.3 eV on Co) fit to collinear orders' energies, with a classical Monte Carlo", "program": "The DFT code and UppASD 6.0.2", "known_error": "On oxides and fluorides with a U it was mostly too low, and came within a quarter of the measured ordering temperature for 7 of 9 in our first test but only 1 of 11 in a second, where it gave 0.1 to 2 times the measured one, and it was far too high for a ferromagnetic iodide."}, "notes": ["The couplings are from the energies of collinear orders, with the relaxed crystal held. 16 runs were made, in cells of up to 24 atoms. The k-meshes have 30 to 60 points.", "The magnons are from linear spin-wave theory without anisotropy.", "The Curie–Weiss temperature is much rougher than an ordering temperature, and can have the wrong sign where couplings compete.", "A coupling's neighbours are the number of such pairs that an atom of its first site has, on average.", "With the same couplings, quantum spins S would have mean-field and Curie–Weiss temperatures (S + 1)/S times as large as these classical ones.", "With a U the couplings and magnons may still be too strong. Classical spins order too low, which can hide that in the temperature.", "The remaining notes are on the crystal's structure and ground state.", "In our tests on oxides, the gap in r²SCAN with a U missed measured ones by 0.5 eV on average, and was about as often too wide as too narrow.", "r²SCAN+U can choose the wrong magnetic order, or give one to a crystal that really has none."], "caution": "The crystal's structure or ground state is in some doubt; see the notes after the results.", "structure": {"cell": {"a": 7.188, "b": 7.348, "c": 6.531}, "sites": [["Co", "4a", 0.1803, 0, 0], ["P", "4b", 0, 0.3132, 0.25], ["O", "8c", 0.0268, 0.1952, 0.0575], ["O", "8c", 0.1717, 0.4343, 0.2813]], "relaxed_in": "r²SCAN+U (U = 2.3 eV on Co)", "starting_structure": "a calculated one from the Open Quantum Materials Database"}, "values": {"neel_temperature_K": 56, "mean_field_temperature_K": 76, "curie_weiss_temperature_K": -76, "model_keeps_the_order": true, "magnon_bandwidth_meV": 9.9, "fastest_magnon_speed_km_per_s": 4.9, "slowest_magnon_speed_km_per_s": 3.0, "mean_spins_with_what_they_induce_μB": {"Co": 4.0}, "chief_couplings": [{"pair": "Co–Co", "distance_Å": 4.17, "neighbours": 2, "spins": "opposed", "J_meV": -0.47}, {"pair": "Co–Co", "distance_Å": 5.02, "neighbours": 4, "spins": "opposed", "J_meV": -2.95}, {"pair": "Co–Co", "distance_Å": 5.14, "neighbours": 4, "spins": "parallel", "J_meV": 0.01}, {"pair": "Co–Co", "distance_Å": 5.64, "neighbours": 2, "spins": "opposed", "J_meV": -3.44}]}, "ground_state": {"method": "r²SCAN+U", "program": "dft", "energy_above_hull_meV_per_atom": 67, "magnetic_order": "antiferromagnetic"}, "notes_on_the_results": {"notes": ["They are fitted to E = −Σ J e·e over pairs of unit vectors, so a positive J favours parallel spins. There are 7 couplings, out to 8.3 Å, which take in those of longer bonds. Of the couplings, 3 are too small to tell from none, and taken as none. The fit has no separate term for 3 bonds within that reach, the shortest at 7.35 Å, so their couplings are either missing or taken in by others. The fit misses the energies by 0.02 meV per spin, where those energies span 20 meV per spin.", "All of one atom's couplings add up to: Co +19.7 meV. In such a sum each counts as positive where it favours this order. In the model, parallel spins lie 20 meV per spin above this order, with the structure held.", "In the model this order is stable against every small turn, so no spiral, canting or other order lies lower.", "The remaining notes are on the crystal's structure and ground state.", "Another structure of this formula, one from the Materials Project in space group Cmcm, lies 52 meV per atom below the crystal.", "Another structure of this formula, one from the Materials Project in space group Pnma, lies 45 meV per atom below the crystal."]}, "run_times": {"this_property": ["r²SCAN+U single point, 13 runs (spin-polarised): from 26 s (12 atoms, 60 k-points) to 61 s (24 atoms, 30 k-points) on 4 vCPUs (Intel Xeon), summing to 10 min.", "r²SCAN+U single point, 3 runs (24 atoms, spin-polarised): from 16 s to 19 s (both of those: 32 k-points) on 16 vCPUs (Intel Xeon), summing to 54 s.", "UppASD, classical Heisenberg Monte Carlo temperature scan with the model's ground state and spin waves (2 spins and 12 couplings per cell, supercells of some thousands of spins): 20 s on 16 vCPUs (AMD EPYC).", "Together these used 60 vCPU-minutes."]}}